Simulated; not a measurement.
{"formula": "Ti2Br3Cl3", "space_group": "Pm", "property": "electric field gradients and quadrupole couplings", "method": {"name": "r²SCAN+U+rVV10 (U = 1.4 eV on Ti)", "program": "dft", "known_error": "In our tests on 74 crystals, none a known magnet or with a U, 83 quadrupole couplings lay typically 10% from the measured ones, but small ones can be far off, and in four salts with nearly degenerate d orbitals Fe's Mössbauer splittings were mostly 1.6 to 3 times too large."}, "notes": ["The gradients are for atoms at rest. Vzz is the tensor's principal value of largest size. A coupling is the size of eQVzz/h, for the isotope's tabulated quadrupole moment Q (Stone, IAEA, INDC(NDS)-0833, 2021). A site's number counts its element's sites in the structure's order.", "The gradients are those of the magnetic state, whose order, uneven filling of the orbitals or slight distortion can give a site a gradient or an asymmetry that the structure's symmetry forbids. Where it makes a site's atoms differ, the largest is given. An NQR line leaves out the hyperfine field of that order, which would split it.", "The remaining notes are on the crystal's structure and ground state.", "In our tests on five chlorides and bromides, the gap in r²SCAN with a U was up to 1.5 eV too narrow.", "r²SCAN+U+rVV10 can choose the wrong magnetic order, or give one to a crystal that really has none.", "A U can give moments to a compound with one d electron that really has none, as it does the metal SrVO₃, and VO₂, whose ions really pair."], "caution": "The crystal's structure or ground state is in some doubt; see the notes after the results.", "values": {"sites": {"Ti": {"Vzz_1e21_V_per_m2": -9.42, "asymmetry": 0.08, "isotope": "49Ti", "quadrupole_coupling_size_MHz": 56.3, "highest_NQR_line_MHz": 12.0}, "Br1": {"Vzz_1e21_V_per_m2": -16.1, "asymmetry": 0.51, "isotope": "79Br", "quadrupole_coupling_size_MHz": 120, "highest_NQR_line_MHz": 62.5}, "Br2": {"Vzz_1e21_V_per_m2": -16.0, "asymmetry": 0.48, "isotope": "79Br", "quadrupole_coupling_size_MHz": 119, "highest_NQR_line_MHz": 61.9}, "Br3": {"Vzz_1e21_V_per_m2": -16.2, "asymmetry": 0.53, "isotope": "79Br", "quadrupole_coupling_size_MHz": 121, "highest_NQR_line_MHz": 63.2}, "Cl1": {"Vzz_1e21_V_per_m2": -6.85, "asymmetry": 0.17, "Vzz_axis": "at 89° to its shortest bond (to Ti)", "isotope": "35Cl", "quadrupole_coupling_size_MHz": 13.5, "highest_NQR_line_MHz": 6.8}, "Cl2": {"Vzz_1e21_V_per_m2": -6.98, "asymmetry": 0.23, "Vzz_axis": "at 90° to its shortest bond (to Ti)", "isotope": "35Cl", "quadrupole_coupling_size_MHz": 13.8, "highest_NQR_line_MHz": 6.96}, "Cl3": {"Vzz_1e21_V_per_m2": -7.03, "asymmetry": 0.21, "Vzz_axis": "at 89° to its shortest bond (to Ti)", "isotope": "35Cl", "quadrupole_coupling_size_MHz": 13.9, "highest_NQR_line_MHz": 6.99}}}, "structure": {"cell": {"a": 6.317, "b": 6.028, "c": 6.444, "beta": 118.72}, "sites": [["Ti", "2c", 0, 0.2516, 0], ["Br", "1a", 0.0134, 0, 0.6836], ["Br", "1a", 0.3256, 0, 0.3173], ["Br", "1b", 0.6725, 0.5, 0.6811], ["Cl", "1a", 0.7027, 0, 0.0064], ["Cl", "1b", 0.3009, 0.5, -0.0026], ["Cl", "1b", 0.9877, 0.5, 0.2925]], "relaxed_in": "r²SCAN+U+rVV10 (U = 1.4 eV on Ti)", "starting_structure": "a calculated one from the Open Quantum Materials Database"}, "ground_state": {"method": "r²SCAN+U+rVV10", "program": "dft", "energy_above_hull_meV_per_atom": 28, "magnetic_order": "antiferromagnetic"}, "notes_on_the_results": {"notes": ["By Löwdin's projections, Cl1's p orbital along the axis of Vzz holds 1.88 electrons, and the two across it 1.77 each on average; Cl2's p orbital along the axis of Vzz holds 1.88 electrons, and the two across it 1.77 each on average; Cl3's p orbital along the axis of Vzz holds 1.88 electrons, and the two across it 1.77 each on average. These counts move charge from anions to cations, so they compare only between sites with like neighbours, and to about 0.03 electron. In our tests an imbalance of under 0.2 electron followed the gradient poorly.", "The remaining notes are on the crystal's structure and ground state.", "The electrons with a U may settle in several states, and this is the lowest that a search found in this cell."]}, "run_times": {"this_property": ["r²SCAN+U+rVV10 single point with electric field gradients (16 atoms, 120 k-points, spin-polarised): 25 s on 16 vCPUs (AMD EPYC).", "r²SCAN+U+rVV10 single point (16 atoms, 120 k-points, spin-polarised): 69 s on 16 vCPUs (Intel Xeon).", "Together these used 25 vCPU-minutes."]}}